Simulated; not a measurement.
{"formula": "Pt3Se4", "space_group": "R-3m", "property": "Bader charges", "method": {"name": "r²SCAN+rVV10, with Bader's analysis of the density", "program": "our DFT code", "known_error": "In our tests on over 100 crystals, our DFT code's and VASP's mean charges of an element differed by 0.01 e in the median, and by about 0.3 e at most, in perchlorates, where our DFT code's match a calculation with all the electrons."}, "notes": ["Sites are numbered by element in the order of the structure's list, and are given only where an element's atoms differ by 0.05 e or more.", "A Bader charge is not an oxidation state: in a salt it's usually smaller, and in an alloy it also counts how the atoms share the space.", "Our own script averages the atoms' charges, and gives any maximum of the density on a bond between two like atoms of a non-metal or metalloid to those atoms.", "Electrons between the atoms, as in an electride, count as an atom's unless the density has a maximum there.", "The values leave out spin–orbit coupling."], "structure": {"cell": {"a": 3.741, "c": 34.63}, "sites": [["Pt", "3a", 0, 0, 0], ["Pt", "6c", 0, 0, 0.1436], ["Se", "6c", 0, 0, 0.296], ["Se", "6c", 0, 0, 0.4443]], "relaxed_in": "r²SCAN+rVV10", "starting_structure": "a calculated one from the Alexandria database"}, "values": {"mean_charges_e": {"Pt": 0.03, "Se": -0.02}, "charges_of_unlike_sites_e": {"Pt1": 0.15, "Pt2": -0.03, "Se1": -0.07, "Se2": 0.02}, "mean_basin_volumes_Å3": {"Pt": 18.0, "Se": 21.4}}, "ground_state": {"method": "r²SCAN+rVV10", "program": "our DFT code", "energy_above_hull_meV_per_atom": 24, "magnetic_order": "none"}, "run_times": {"this_property": ["Our DFT code, r²SCAN+rVV10 single point with Bader charges (7 atoms, 784 k-points): 18 s on 4 vCPUs (AMD EPYC)."]}}